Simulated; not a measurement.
{"formula": "Cs4AuI2Cl", "space_group": "P2/m", "property": "refractive index and optical absorption", "method": {"name": "r²SCAN+rVV10 by independent particles, moved to HSE06's gap, without excitons, local fields, phonons or spin–orbit coupling", "program": "dft", "known_error": "In our tests on 54 crystals with direct gaps over 1.2 eV, it missed the refractive index measured below the gap by 3% on average, while Abbe numbers were about a quarter too high, and absorption near the edge was often only half the measured."}, "notes": ["If p, d or f levels of Au and I form a band edge, spin–orbit coupling mixes them, which can shrink the spread between polarisations.", "The onsets share the error of HSE06's gap. In our tests on 150 semiconductors to which it gave 1 to 4 eV, HSE06 missed the measured gap by 0.3 eV on average, and was up to about 1 eV too narrow in ionic ones.", "Coordinates of k are in the reciprocal axes of the conventional cell.", "The remaining notes are on the crystal's structure and ground state.", "In our tests on compounds of Rh, Ir, Pd, Pt or Au with oxygen or a halogen, the gap in r²SCAN+rVV10 was typically 30 to 50% narrower than HSE06's, which may itself be too wide.", "With spin–orbit coupling a gap in r²SCAN+rVV10 is usually too narrow, so it needn't be nearer the real one than the gap without."], "caution": "Some of these results are doubtful; see the notes after them.", "structure": {"cell": {"a": 9.005, "b": 5.19, "c": 8.982, "beta": 109.43}, "sites": [["Cs", "2m", 0.2638, 0, 0.777], ["Cs", "2n", 0.2475, 0.5, 0.2263], ["Au", "1a", 0, 0, 0], ["I", "1f", 0, 0.5, 0.5], ["I", "1g", 0.5, 0, 0.5], ["Cl", "1e", 0.5, 0.5, 0]], "relaxed_in": "r²SCAN+rVV10", "starting_structure": "a calculated one from the Alexandria database"}, "values": {"refractive_index_at_long_wavelengths": 1.79, "electronic_permittivity": 3.19, "refractive_index_at_589_nm": 1.85, "birefringence_at_long_wavelengths": 0.005, "birefringence_at_589_nm": 0.008, "abbe_number": 17, "onset_of_direct_absorption_at_1_per_μm_eV": 4.01, "onset_above_band_gap_eV": 0.07, "onset_of_direct_absorption_at_10_per_μm_eV": 4.15, "direct_absorption_at_589_nm_per_μm": 0, "efficiency_of_an_ideal_solar_cell_0.5_μm_thick_by_direct_absorption_percent": 0.0}, "ground_state": {"method": "r²SCAN+rVV10", "program": "dft", "energy_above_hull_meV_per_atom": 66, "magnetic_order": "none"}, "notes_on_the_results": {"notes": ["Every transition is moved up by 0.34 eV, which makes the least direct gap 4.00 eV, as in HSE06. The band gap in HSE06 is 3.94 eV, and without phonons nothing is absorbed between the two.", "The transition across r²SCAN+rVV10's least direct gap, at the zone-boundary point k = (0, 0, 0.5), is allowed: its Kane energy 2|p|²/m is 2.45 eV, as a mean over polarisations.", "Some polarisation reaches 1 per μm at 4.00 eV, and at 4.13 eV all of them do, a spread of 0.14 eV. The first polarisation lies at 40° from c and the last at 34° from c, 74° apart.", "Up to 11 eV, the mean ε₂, smoothed by 0.1 eV, has peaks of 3.5 at 4.8 eV, 2.7 at 5.6 eV and 3.4 at 8.8 eV.", "Spin–orbit coupling, which is left out, narrows the least direct gap by 0.09 eV, and may move the onsets by as much."]}, "run_times": {"this_property": ["HSE06 single point with band energies (8 atoms, 18 k-points, bands at 6 k-points): 17 s on 16 vCPUs (Intel Xeon).", "r²SCAN+rVV10 single point with independent-particle optics (8 atoms, 48 k-points, 113 bands, k·p interpolation between the k-points): 79 s on 4 vCPUs (Intel Xeon).", "r²SCAN+rVV10 single point with independent-particle optics (8 atoms, 48 k-points, 1 k-point for the optics, 29 empty bands): 45 s on 4 vCPUs (Intel Xeon).", "Together these used 13 vCPU-minutes."]}}